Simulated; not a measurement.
{"formula": "La5Rh4", "space_group": "Pnma", "property": "surface energy and work function", "of": {"face": "(0 0 1)", "termination": "2 La, with 2 La at 0.13 Å and Rh at 0.32 Å beneath it as cut"}, "method": {"name": "r²SCAN on a slab", "program": "dft", "known_error": "In our r²SCAN tests, work functions were 0.2 eV too low on average and up to 0.7 (37 faces of 16 crystals), and five elements' mean surface energies within 21% of measurement; compounds' are untested."}, "notes": ["The surface stress is rough: in our test on one face of a metal, it went from 0.8 to 1.9 N/m with the mesh and the thickness.", "The cut breaks 20.7 La–La (3.60 to 4.01 Å) and 20.7 La–Rh (2.68 to 3.42 Å) bonds per nm², for the two new faces together.", "The slab is bare and stoichiometric. A learned potential (PET-OMat) chose its cut and starting positions, from which r²SCAN relaxed it, with its middle held. A reconstruction may have been missed, and no other thickness was tried."], "caution": "Some of these results are doubtful; see the notes after them.", "structure": {"cell": {"a": 7.585, "b": 15.257, "c": 7.737}, "sites": [["La", "4c", 0.1841, 0.25, 0.0277], ["La", "8d", 0.0156, 0.5896, 0.6825], ["La", "8d", 0.1629, 0.623, 0.1658], ["Rh", "4c", 0.0306, 0.25, 0.6117], ["Rh", "4c", 0.2879, 0.25, 0.3587], ["Rh", "8d", 0.1869, 0.0365, 0.9667]], "relaxed_in": "r²SCAN", "starting_structure": "a calculated one from the Materials Project", "slab": {"atoms": 72, "thickness_A": 15.5, "surface_cell": {"a": 7.59, "b": 15.26, "gamma": 90.0}}}, "values": {"surface_energy_J_per_m2": 0.88, "work_function_eV": 2.37, "tensile_surface_stress_averaged_over_directions_N_per_m": 1.5, "outer_atoms_move_out_from_slab_middle_A": {"La": -0.18}}, "ground_state": {"method": "r²SCAN", "program": "dft", "energy_above_hull_meV_per_atom": 27, "magnetic_order": "none"}, "notes_on_the_results": {"notes": ["Relaxing forms new La–Rh bonds of 2.99 Å in place of severed ones.", "It moves Rh atoms by up to 1.8 Å, so the values are of a face that has rearranged, and may no longer end as it was cut."]}, "run_times": {"this_property": ["The learned potential PET-OMat, first guess at the structure, which DFT may not use (36 atoms): 13 s on 4 vCPUs (AMD EPYC).", "The learned potential PET-OMat, screening and relaxations of candidate slabs, 4 runs (at most 112 atoms): from 96 s (1 face) to 11 min (12 faces) on 16 vCPUs, summing to 17 min.", "r²SCAN relaxation in a fixed cell, 3 runs (cell with vacuum): from 66 s (36 atoms, 25 k-points, 5 steps) to 4.0 min (72 atoms, 15 k-points, 8 steps) on 16 vCPUs (AMD EPYC), summing to 8.3 min.", "r²SCAN single point, 6 runs: from 42 s (36 atoms, 56 k-points, cell with vacuum) to 4.1 min (72 atoms, 28 k-points, cell with vacuum) on 16 vCPUs, summing to 13 min.", "Together these used 10 vCPU-hours.", "These runs were for 3 cuts of its faces together."]}}